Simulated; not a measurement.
{"material": "amorphous Zn₃₀Ga₂₉In₂₂Zr₁₉ oxide", "nominal_atomic_percent": {"Ga": 11.86, "In": 9.0, "O": 59.1, "Zn": 12.27, "Zr": 7.77}, "how_its_cells_were_made": "The learned potential PET-MAD-S 1.6 cooled 6 melts of about 99 atoms (starting temperature 3400 to 4000 K) at 74 to 87 K/ps, with its pressure corrected to DFT's, to 45% of their starting temperature, and then to 300 K in a few ps. VASP, in r²SCAN+rVV10 without spin, then relaxed each glass's atoms and volume at 0 K. Springs kept the hot anions from pairing. So fast a quench leaves more disorder than a real glass has, and the composition may really crystallise or unmix.", "cell": "Number 1 of 6. One cell's values scatter about the glass's.", "atoms_in_the_cell": {"Ga": 11, "In": 9, "O": 58, "Zn": 12, "Zr": 8}, "structure": {"method": "A learned potential's quench, last relaxed in r²SCAN+rVV10 by our DFT code.", "cubic_cell_side_angstrom": 10.835, "positions_angstrom": {"Ga": [[5.86, 8.62, 5.91], [2.31, 5.67, 4.29], [3.54, 8.42, 4.19], [9.55, 7.75, 10.38], [8.22, 0.07, 6.67], [0.37, 5.47, 2.23], [5.95, 1.28, 1.15], [3.46, 0.71, 3.93], [6.26, 10.52, 3.59], [8.69, 8.35, 2.62], [4.16, 3.55, 2.57]], "In": [[0.97, 2.12, 1.89], [3.52, 1.95, 9.76], [3.29, 6.32, 1.16], [7.52, 7.13, 7.98], [3.93, 9.76, 0.9], [6.27, 2.1, 7.73], [6.65, 9.95, 9.79], [9.01, 0.8, 2.21], [2.67, 4.92, 8.55]], "O": [[7.5, 0.41, 8.34], [5.59, 4.12, 3.69], [9.4, 5.44, 1.9], [7.77, 1.74, 6.09], [4.85, 0.48, 10.52], [6.93, 2.96, 9.45], [4.01, 6.13, 7.47], [8.08, 8.43, 9.55], [2.92, 2.17, 2.92], [10.0, 10.43, 6.33], [5.23, 8.55, 10.56], [3.95, 9.13, 5.94], [10.45, 1.85, 3.6], [6.37, 6.8, 6.13], [0.17, 10.72, 2.03], [9.94, 3.11, 9.17], [0.57, 5.0, 3.98], [4.96, 0.1, 2.27], [2.97, 6.58, 9.98], [9.58, 5.97, 9.81], [9.69, 2.22, 0.87], [4.25, 6.56, 4.35], [1.87, 7.52, 4.16], [5.95, 8.75, 7.86], [4.11, 3.95, 9.71], [9.83, 8.43, 1.18], [1.78, 1.47, 10.83], [1.92, 9.32, 0.58], [7.47, 0.5, 0.39], [3.18, 9.02, 8.58], [5.52, 8.86, 4.04], [2.92, 4.9, 2.57], [5.08, 2.92, 1.09], [3.89, 8.03, 2.14], [9.22, 7.29, 6.87], [5.23, 0.94, 4.7], [1.46, 0.19, 7.98], [0.69, 4.11, 0.99], [7.08, 1.59, 2.87], [7.65, 4.13, 0.75], [7.46, 7.02, 2.89], [1.22, 6.94, 1.58], [3.04, 4.43, 5.5], [7.89, 9.97, 2.88], [8.21, 3.95, 4.09], [0.15, 2.81, 6.05], [6.18, 6.06, 9.2], [10.13, 8.45, 3.79], [5.51, 5.65, 1.34], [7.48, 9.57, 5.67], [0.09, 8.3, 9.15], [4.4, 1.16, 7.9], [2.59, 9.96, 3.43], [5.8, 3.57, 6.33], [2.38, 0.95, 5.51], [10.13, 0.3, 9.61], [0.94, 5.39, 7.59], [2.07, 2.9, 8.24]], "Zn": [[10.74, 3.79, 7.62], [10.12, 3.61, 4.47], [0.25, 0.97, 5.31], [1.86, 8.25, 9.8], [10.67, 9.97, 8.14], [0.65, 1.73, 9.12], [10.57, 6.69, 8.04], [2.17, 2.85, 6.18], [9.34, 8.59, 5.51], [8.58, 1.54, 9.88], [5.55, 7.25, 2.79], [0.51, 10.62, 0.13]], "Zr": [[4.59, 7.59, 8.87], [5.95, 4.46, 10.44], [4.93, 5.35, 5.84], [7.48, 5.04, 2.52], [9.64, 4.16, 0.1], [6.7, 2.61, 4.62], [3.18, 10.59, 7.18], [0.97, 8.76, 2.58]]}}, "density": {"method": "The volume that VASP's r²SCAN+rVV10 gave after the learned potential's quench.", "known_error": "It was 4% from the measured density (root mean square) in 45 oxide glasses and dense films.", "g_per_cm3": 5.54}, "thermal_conductivity": {"method": "Calculated by the harmonic theory of Allen and Feldman, in r²SCAN+rVV10 without spin, by our plane-wave PAW DFT code. That relaxed the cell's atoms again at its volume, to 0.003 eV/Å, and found its force constants by perturbation theory, at 500 eV and Γ. They were interpolated to 4×4×4 wavevectors, with the long-ranged forces of the Born charges. A mode's diffusivity sums its couplings to the others by the heat flux, and we gave that sum's delta function a Gaussian's standard deviation of 1 meV, which is four spacings of the lower half of the modes. The modes have Bose–Einstein statistics, and the structure is frozen at every temperature. Anharmonicity, the long free paths of sound waves, any electrons' heat and a film's interfaces are left out.", "known_error": "It usually reads low, and it failed its check on films. For about 55 bulk oxide glasses at room temperature, it gave a median 0.8 of the measured value, and 0.65 to 1.1 for eight in ten. About a quarter of those were measured as diffusivities, which we multiplied by our own heat capacities. For 19 oxide and nitride films the median was 0.8 too, but that range was 0.5 to 1.6, and it predicted the changes between one laboratory's films no better than assuming none. In–Zn and In–Ga–Zn oxides read 0.45 to 0.75, and no oxide of Hf or Zr could be checked. Other temperatures are nearly unchecked, and the cold values can be much lower still, as Si₃N₄'s was at 100 K.", "at_300_k_w_per_m_k": 0.801, "along_x_y_and_z_at_300_k_w_per_m_k": [0.805, 0.87, 0.727], "by_temperature_w_per_m_k": {"100 K": 0.44, "150 K": 0.585, "200 K": 0.684, "250 K": 0.753, "300 K": 0.801, "400 K": 0.859, "500 K": 0.891, "600 K": 0.91}}, "dielectric_response": {"method": "Perturbation theory in r²SCAN+rVV10 by our DFT code, on a shifted 2×2×2 mesh, with the ions' part from the harmonic modes at Γ. One soft mode can dominate that part in a cell.", "known_error": "These weren't themselves checked against measurements. In 356 oxide cells both constants were a median 2% above those of a method in VASP, whose static constant erred by about 25% against measured oxides. That one was 1.6 to 1.8 times too high for five of nine films with much La or Zr, and only 0.4 to 0.6 of the four highest measured constants, those of Nb₂O₅, SrTa₂O₆, LaLuO₃ and a bismuth borate.", "electronic_dielectric_constant": 4.0, "static_dielectric_constant": 14.7, "mean_born_charges_e": {"Ga": 2.98, "In": 3.25, "O": -2.2, "Zn": 2.14, "Zr": 4.96}}, "run_times": ["r²SCAN+rVV10 relaxation, perturbation theory with a field and Allen–Feldman sums in our DFT code (98 atoms): 707 s on 16 vCPUs (AMD EPYC)."]}